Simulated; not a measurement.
{"property": "adsorption energy", "adsorbate": "EtSH", "adsorbate_name": "ethanethiol", "adsorbate_formula": "C2H6S", "surface": "Ru(0001), with a full layer of H in fcc hollows", "series": ["Adsorption of H2S and the thiols, RSH, on Ru(0001), with a full layer of H in fcc hollows, changing the group R", "Adsorption of ethyl compounds, EtX, on Ru(0001), with a full layer of H in fcc hollows, changing the head group X", "Adsorption of EtSH on Ru(0001), changing how the surface is ended"], "definition": "The energy of the slab with one adsorbate, less those of the relaxed clean slab and the free adsorbate, so that a negative one means binding. It has no zero-point, thermal or spin–orbit term.", "method": "Plane-wave PAW DFT, with a dipole correction and Gaussian smearing of 0.2 eV, extrapolated to none. r²SCAN+rVV10 relaxed the slabs at a cutoff of 570 eV with a shifted 2×2 mesh, and their energies are single points with a shifted 3×3 mesh. rev-vdW-DF2 and vdW-DF2 each relaxed the lowest structure and its references again, with no search of its own (so a looser form may be lower in it) and with the slab scaled to its own lattice, at 510 eV (570 for vdW-DF2). The free adsorbate is in a box, at Γ with 0.01 eV of smearing, relaxed from a conformer that the learned potential OrbMol chose. The DFT code's cutoffs are the middle of a smooth edge, and its single points have its search for lower electronic states. The slab's runs have no spin.", "slab": "The slab was cut from the bulk crystal, with 4 atomic layers. The lowest 2 are held at the bulk's places. Its cell has 64 Ru and 16 H, and one adsorbate on one side, which is 0.99 per nm².", "search": "The learned potential PET-MAD with D3 and another learned potential proposed poses from 240 starts and 48 further moves. DFT took a few steps in 10 trials, and went on to relax 4. The search was for the whole molecule, and didn't look for its reactions, whose products may lie much lower. Starts were put in contact, so a barrier may lie between the gas and a structure here.", "known_errors": "This sort of face wasn't checked against measurements. On others r²SCAN+rVV10 mostly bound small adsorbates too strongly, with mean errors of 23% for atoms, radicals and CO on bare metals, 31% for other molecules there and 41% on bare conducting compounds. Against the RPA on its own structures, on Cu, Ru, Mo and TiN, r²SCAN+rVV10 bound molecules more strongly by 0.42 eV on average (44%, in 38 cases), and atoms and radicals by 0.45 eV (12%, in 17). rev-vdW-DF2 did so by 21% and 13%. In 70 random cases, two searches that were at least as thorough as this one differed by over 0.05 eV in five (by up to 1.2 eV, or about 50%), and in a sixth only one of them found a minimum with the molecule whole. So a lower structure is missed in a few per cent or more. In 25 cases, 1.3 to 2 times the area moved the energy by 0.02 eV on average (1%), and 0.19 at most. On ten metallic faces two more held layers moved CO's and O's energies by 0.06 eV on average (2%), and by 0.13 at most.", "adsorption_energy_eV": {"r²SCAN+rVV10": -0.45, "rev-vdW-DF2": -0.4, "vdW-DF2": -0.34}, "agreement": "The 3 functionals agree on the sign. They span 0.11 eV, or 24% of r²SCAN+rVV10's value.", "in_r²SCAN+rVV10": {"geometry": {"about": "A bond here is a distance within 0.4 Å of the sum of two covalent radii, or 0.3 Å with H, and a partial one within about 0.7 Å.", "binding": "Its S is near enough to the surface's Ru for a long or partial bond.", "bonds_to_the_surface": {"adsorbate S (which had bonds to 1 C and 1 H) to surface Ru (which had 3 H among its neighbours)": {"ang": [3.18], "bond_index_ICOBI": [0.09]}}, "height_of_its_lowest_S_over_the_outermost_Ru_ang": 3.23, "angles_free_and_adsorbed_deg": {"at its bonded S": [[96.6], [97.6]]}, "largest_move_in_the_slab_but_for_H_ang": {"Ru": 0.05}, "shortest_distance_to_its_periodic_images_ang": 6.5}, "parts_of_the_energy_eV": {"straining_the_slab": 0.06, "straining_the_adsorbate": 0.03, "joining_the_two_in_those_shapes": -0.54}, "rVV10's_term_within_the_whole_eV": -0.34, "bader_charges_e": {"net_on_the_adsorbate's_atoms": 0.1, "at_its_closest_bonds_before_and_after": {"adsorbate S (which had bonds to 1 C and 1 H)": [0.0, 0.04], "surface Ru (which had 3 H among its neighbours)": [0.21, 0.24]}}, "dipole_of_the_free_adsorbate_debye": 1.72, "work_function_clean_and_covered_eV": [5.08, 4.43], "d_band_centre_of_the_clean_site_from_the_fermi_level_eV": {"Ru": -1.82}, "other_relaxed_structures": [{"binding": "No atom of it is within bonding distance of the surface, and it has no ordinary hydrogen bond.", "energy_from_the_same_zero_eV": -0.44}, {"binding": "Its S is bonded to 1 Ru of the surface.", "closest_bonds": ["adsorbate S (which had bonds to 1 C and 1 H) to surface Ru (which had 3 H among its neighbours), 2.78 Å"], "energy_from_the_same_zero_eV": -0.4}], "structure": {"about": "In Å, from the slab's nearest atom, with z along the outward normal.", "cell_ang": [[10.788, 0.0, 0.0], [-5.394, 9.343, 0.0], [0.0, 0.0, 28.0]], "adsorbate": ["C 2.45 -1.15 2.99", "C 1.14 -0.43 2.74", "S -0.12 -1.63 2.22", "H 3.22 -0.44 3.26", "H 2.35 -1.87 3.81", "H 2.78 -1.69 2.10", "H 0.78 0.08 3.64", "H 1.25 0.31 1.94", "H -1.16 -0.79 2.15"], "nearest_atoms_of_the_slab": ["H 0.00 0.00 0.00", "H 2.68 -0.10 0.02", "H 4.06 -2.44 0.02", "H 1.43 -2.48 0.01", "H -2.69 -0.10 0.03", "H -1.45 -2.49 0.01", "H 1.35 2.25 0.03", "Ru 1.35 0.69 -1.01", "Ru 2.70 -1.66 -1.01", "Ru 0.00 -1.65 -0.96", "Ru -1.36 0.69 -1.01", "Ru -2.71 -1.65 -1.01", "H 5.39 -0.09 0.03", "H -1.35 2.24 0.03", "H 2.70 -4.77 0.03", "H 0.00 -4.75 0.03", "H 4.04 2.24 0.03"]}}, "as_the_other_functionals_relaxed_it": {"rev-vdW-DF2": {"lattice_longer_by_percent": 0.5, "distance_from_its_S_to_Ru_ang": 3.2}, "vdW-DF2": {"lattice_longer_by_percent": 3.6, "binding": "No atom of it is within bonding distance of the surface, and it has no ordinary hydrogen bond.", "distance_from_its_S_to_Ru_ang": 3.82}}, "orbital_levels_from_the_vacuum_eV": {"about": "An empty level within 1.2 eV of the vacuum is left out.", "r²SCAN+rVV10": {"free_adsorbate": {"highest_filled": -5.78}}}, "runs_below": "They are those on the slab with its adsorbate, and any that ran out of memory. The references' had like inputs, and are left out with their warnings. The first steps were stopped after six on purpose, which the DFT code can call a failure.", "run_times": ["relaxations with a learned potential, and not DFT (89 atoms): 16 s on one shared H100.", "search for poses with the learned potential PET-MAD-S 1.6.0 and D3 (89 atoms): 1,004 s on 16 vCPUs (AMD EPYC).", "r²SCAN+rVV10 first steps from several poses in the DFT code, 3 runs (89 atoms): 831 to 1,297 s each on 8 vCPUs (AMD EPYC).", "r²SCAN+rVV10 relaxation, 4 runs (89 atoms): 125 to 735 s each on 8 vCPUs (AMD EPYC).", "r²SCAN+rVV10 single point, 3 runs (89 atoms): 396 to 887 s each on 8 vCPUs (AMD EPYC).", "rev-vdW-DF2 relaxation (89 atoms): 521 s on 8 vCPUs (AMD EPYC).", "rev-vdW-DF2 single point (89 atoms): 119 s on 8 vCPUs (AMD EPYC).", "vdW-DF2 relaxation (89 atoms): 718 s on 8 vCPUs (AMD EPYC).", "vdW-DF2 single point (89 atoms): 141 s on 8 vCPUs (AMD EPYC)."]}